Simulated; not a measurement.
{"formula": "NaNb4(PO4)6", "space_group": "R-3", "property": "magnetic ground state among collinear orders", "method": {"name": "r²SCAN", "program": "dft", "known_error": "On insulators without a U in our tests, it told rightly whether a magnet has a net moment or is an antiferromagnet in 124 of 135, missed measured ordered moments by 0.4 μB on average, and gave an order to 9 of 22 that really have none. Its competing phases and elements may have used any of our builds. Put on one zero, their energies agreed within 0.13 meV per atom in nine of ten, but about one magnetic run in fifty ended in another state."}, "notes": ["The moments are spins alone, and a site's is that within a sphere whose radius is about 0.4 of its atom's shortest bond. That holds only a third to three quarters of a 4d or 5d ion's spin.", "A label such as Nb1 counts that element's sites, in the structure's order."], "caution": "Some of these results are doubtful; see the notes after them.", "values": {"magnetic_order": "ferromagnetic", "kind_of_order_is_decided_in_this_method": true, "net_moment_μB_per_formula_unit": 3.0, "magnetisation_T": 0.071, "site_moments_μB": {"Nb1": 0.47, "Nb2": 0.27}, "list_of_orders_from_another_structure_or_filling": [{"order": "parallel spins", "energy_meV_per_magnetic_atom": 0}, {"order": "spins opposed in none of the Nb1–Nb2 pairs at 4.73 Å, half of the Nb1–Nb1 pairs at 5.15 Å and none of the Nb2–Nb2 pairs at 5.21 Å", "energy_meV_per_magnetic_atom": 1.3}, {"order": "spins opposed in none of the Nb1–Nb2 pairs at 4.73 Å, half of the Nb1–Nb1 pairs at 5.15 Å and half of the Nb2–Nb2 pairs at 5.21 Å", "energy_meV_per_magnetic_atom": 2.1}, {"order": "spins opposed in all of the Nb1–Nb2 pairs at 4.73 Å, none of the Nb1–Nb1 pairs at 5.15 Å and all of the Nb2–Nb2 pairs at 5.21 Å", "energy_meV_per_magnetic_atom": 38}]}, "structure": {"cell": {"a": 8.791, "c": 22.03}, "sites": [["Na", "3a", 0, 0, 0], ["Nb", "6c", 0, 0, 0.1443], ["Nb", "6c", 0, 0, 0.359], ["P", "18f", 0.003, 0.2886, 0.7495], ["O", "18f", 0.0132, 0.8129, 0.1923], ["O", "18f", 0.0291, 0.1984, 0.6943], ["O", "18f", 0.0201, 0.8283, 0.9142], ["O", "18f", 0.0341, 0.2027, 0.409]], "relaxed_in": "r²SCAN", "starting_structure": "a calculated one from the Materials Project"}, "ground_state": {"method": "r²SCAN", "program": "dft", "energy_above_hull_meV_per_atom": 13}, "notes_on_the_results": {"notes": ["By their coarse meshes of k-points, the list's energies can be several meV off.", "The runs in the list of orders had another structure, spin state or filling of the orbitals than the ground state, so their energies don't measure the coupling of its spins.", "This is the lowest state found from 28 collinear starts. The list's distances and energies, per Nb, are from rougher runs with fewer k-points, on one structure close to the final one. With the two compared states relaxed and with the full k-points, the best other state of short period (spins opposed in none of the Nb1–Nb2 pairs at 4.73 Å, all of Nb1–Nb1 at 5.15 Å and half of Nb2–Nb2 at 5.21 Å) lies 1.9 meV per Nb higher. An order that turns over less often, as with two layers up and two down, or unevenly, as with one spin in four, lies closer to parallel spins, at +1.3 meV per Nb with the full k-points, but isn't counted as the best other state. The list leaves out further states, from +12.8 up.", "Parallel spins gain 20 meV per Nb on leaving the crystal's symmetry, under which the electrons share a degenerate level's orbitals equally. That comes from filling some of those orbitals rather than others, together with the distortion, and mostly from the filling if the atoms hardly move.", "A distortion to a lower symmetry strains the crystal by up to 0.5% and shifts atoms by up to 0.09 Å, which is averaged out in the structure that is given. Before that averaging, Nb2 has 6 O at 1.96 to 2.03 Å.", "Without a U, the gap in r²SCAN of a compound with moments on an open d shell can be several times too narrow."]}}